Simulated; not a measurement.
{"formula": "HfFeGa5", "space_group": "P4/mmm", "property": "surface energy and work function", "of": {"face": "(1 0 0)", "terminations": ["3 Ga, with HfFeGa2 at 2.05 Å beneath it as cut", "HfFeGa2, with 3 Ga at 2.05 Å beneath it as cut"]}, "method": {"name": "r²SCAN on a slab", "program": "dft", "known_error": "In our r²SCAN tests on four faces of Fe and Ni, work functions were 0.25 to 1.0 eV too low, and Fe's mean surface energy matched measurement; other magnets' are untested."}, "notes": ["The slab was started in the crystal's magnetic order, and no other was tried at the face.", "The surface stress is rough: in our test on one face of a metal, it went from 0.8 to 1.9 N/m with the mesh and the thickness.", "The moments are sizes, for each element's outermost atoms, however deep those lie. Each is within a sphere whose radius is about 0.4 of its atom's shortest bond, so a change in that bond at the face changes the value by that alone.", "The cut breaks 22.0 Ga–Ga (2.88 to 2.90 Å), 14.7 Hf–Ga (2.88 to 2.90 Å) and 7.3 Fe–Ga (2.43 Å) bonds per nm², for the two new faces together.", "The slab's two sides differ, so its energy and stress are their means, and any pair of numbers is in the order of the terminations.", "The slab is bare and stoichiometric. A learned potential (PET-OMat) chose its cut and starting positions, from which r²SCAN relaxed it, with its middle held. A reconstruction may have been missed, and no other thickness was tried.", "The values leave out spin–orbit coupling.", "The remaining notes are on the crystal's structure and ground state.", "r²SCAN puts the magnetic metals Cr, Fe and Co too low in energy beside many of their compounds, so one that has been made can seem unstable, most of all where that element is among its competing phases.", "r²SCAN can give a metal moments that are too large, or that the real one lacks, and can choose the wrong order."], "values": {"mean_surface_energy_J_per_m2": 1.16, "work_function_eV": [4.74, 4.3], "mean_tensile_surface_stress_averaged_over_directions_N_per_m": 2.4, "outer_atoms_move_out_from_slab_middle_A": [{"Ga": 0.18}, {"Ga": 0.28, "Hf": -0.18, "Fe": 0.12}], "moment_within_spheres_of_topmost_atoms_μB": [{"Fe": 2.21}, {"Fe": 2.59}], "their_moment_within_spheres_in_the_crystal_μB": [{"Fe": 1.74}, {"Fe": 1.74}]}, "structure": {"cell": {"a": 4.097, "c": 6.656}, "sites": [["Hf", "1a", 0, 0, 0], ["Fe", "1b", 0, 0, 0.5], ["Ga", "1c", 0.5, 0.5, 0], ["Ga", "4i", 0, 0.5, 0.3032]], "relaxed_in": "r²SCAN", "starting_structure": "a calculated one from the Alexandria database", "slab": {"atoms": 42, "thickness_A": 12.3, "surface_cell": {"a": 7.82, "b": 7.82, "gamma": 116.8}}}, "ground_state": {"method": "r²SCAN", "program": "dft", "energy_above_hull_meV_per_atom": 13, "magnetic_order": "antiferromagnetic"}, "run_times": {"this_property": ["The learned potential PET-OMat, first guess at the structure, which DFT may not use (14 atoms): 8 s on 4 vCPUs (Intel Xeon).", "The learned potential PET-OMat, screening and relaxations of candidate slabs, 3 runs (at most 96 atoms): from 52 s (1 face) to 3.2 min (12 faces) on 16 vCPUs, summing to 4.9 min.", "r²SCAN relaxation in a fixed cell, 3 runs (spin-polarised, cell with vacuum): from 47 s (28 atoms, 49 k-points, 5 steps) to 6.2 min (70 atoms, 21 k-points, 7 steps) on 16 vCPUs, summing to 9.2 min.", "r²SCAN single point, 6 runs (spin-polarised): from 21 s (14 atoms, 10×10×10 k-mesh) to 4.0 min (70 atoms, 40 k-points, cell with vacuum) on 16 vCPUs, summing to 8.8 min.", "Together these used 6.1 vCPU-hours.", "These runs were for 3 cuts of its faces together."]}}